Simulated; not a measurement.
{"material": "amorphous Si₂N₂O", "defect": "Ni in place of Si", "method": "These results are calculated by density functional theory, in the hybrid HSE06 unless a key names another functional. The film is modelled by 6 periodic cells, with no surface, which were chosen from 32 for a low energy, a wide gap and few dangling bonds. First the learned potential PET-MAD-S 1.6 quenched 1 from the melt at about 60 K/ps, with springs to keep hot anions from pairing; learned NEP potentials quenched 5 from the melt at about 4 K/ps and a chosen density, with springs against gas molecules, and the learned PET-MAD-S 1.6 annealed those. r²SCAN then aged each by keeping whichever of over 100 local disturbances lowered it, and r²SCAN+rVV10 relaxed it to zero stress. Plain r²SCAN then relaxed its atoms once more. Each site is a random Si atom of a cell. The film only relaxes about the defect, and isn't melted or annealed with it, so an impurity that was there during growth may be bonded otherwise. Our plane-wave PAW DFT code relaxed each charge at fixed volume and spin, first in r²SCAN (500 eV) from distorted starts and from the neighbouring charges' structures, and then in HSE06 (450 eV) from the best of those, at the k-point (¼, ¼, ¼), with Γ too for the band edges. Spin–orbit coupling and zero-point motion are left out. Charged cells have Kumagai and Oba's correction, and vertical levels that of Gake et al., both in our own code, with the film's dielectric constants from perturbation theory in r²SCAN, at Γ in one to three of its cells.", "known_error": "In our tests, mostly on vacancies, H and main-group guests in oxides and nitrides, a site's thermodynamic level in HSE06 moved by 0.05 eV in VASP at the same structures (root mean square), by 0.2 in a cell four times as large, and by 0.2 with 60% more starts, which moved a mean of six sites by 0.1. Most hardly moved, and a few by 1 eV or more. Those starts moved HSE06's vertical levels by 0.4 eV, and formation energies in both HSE06 and r²SCAN by 0.2, apart from two sites in Si₃N₄. Where we compared them, HSE06's gaps of such cells lay from about 1.5 eV under measured ones (SiO₂ and AlN) to about 1 over (Nb₂O₅), so whether a level near an edge is in a real film's gap isn't settled.", "check_against_measurements": "We found no measured level of an identified defect in an amorphous nitride. In HSE06, eleven vertical levels in amorphous oxides were 0.9 eV from measured absorption, photoemission and detrapping energies (root mean square), which misses our bar of 0.6, though an absorption also has the attraction that these leave out. The error in a change was 1.2 eV, against 2.1 for predicting none. HSE06's thermodynamic levels in two silicate glasses failed against redox potentials in melts: under 80% of pairs were in order, and changes were worse than predicting none. A melt compensates each charge and these cells don't, and the errors follow the defect's charge, by about 1 eV for each unit.", "definitions": "A level is the Fermi level at which two relaxed charges are equal in energy, whatever barrier lies between them. A vertical level keeps the atoms of its first charge, and has no attraction between electron and hole. Each method's edges are its own highest filled and lowest empty levels of the same cell with nothing added. They can be tail states, and they and the film's own traps can lie on the miscoordinated atoms that a fast quench leaves. U is the level at which a charge gains an electron less that at which it loses one. It is given only at sites where every carrier is on or beside the defect, and the spin on the Ni changes in both steps with no bond between anions made or broken, so its mean needn't be the difference of the mean levels. A carrier counts as spread if under about half of it lies in a sphere of 15 atoms' volume. So small a cell can't hold a shallow, hydrogen-like state. A state with no unpaired electron is spin-restricted. Each method has its own state of each charge, which is the lowest that it found, except that one with a spread carrier has to be 0.7 eV lower to count, and one with a carrier trapped elsewhere 0.5 eV. Charges that weren't tried can be lower, as the film itself can trap further carriers. A bond is any contact within 0.45 Å of the covalent radii's sum that no third atom bridges at over 80°. Formation energies have the Fermi level at the method's own valence edge, and exchange atoms with fcc Ni and Si. They leave out what the glass itself gained, where undoing the defect shows a gain. If the Ni held all the change, its formal valence would be the charge plus 4. An atom's spin or share is that in its Voronoi cell.", "charges_tried": ["+1", "0", "−1", "−2"], "charges_left_out_as_too_large_for_the_cell": ["−3"], "site": "6 of 6", "place_angstrom": [5.43, 1.14, 7.81], "bonds_of_the_Si_that_was_there_in_r2scan": "O at 1.61, O at 1.64, N at 1.70, N at 1.73 Å", "the_host_cells_atoms_by_number_of_bonds_in_r2scan": {"N": {"3": 44}, "O": {"2": 20, "3": 2}, "Si": {"4": 42, "5": 2}}, "structure_before_relaxing_made_from_the_r2scan_host": {"lattice_angstrom": [[10.602, 0.083, -0.054], [0.084, 11.062, -0.032], [-0.054, -0.032, 10.816]], "positions_angstrom": {"N1": [1.18, 4.73, 6.43], "N2": [1.58, 5.72, 3.87], "N3": [7.95, 3.45, 2.6], "N4": [6.39, 2.63, 0.89], "N5": [0.71, 10.54, 4.69], "N6": [7.68, 6.04, 6.36], "N7": [5.09, 1.87, 3.32], "N8": [0.5, 0.35, 10.41], "N9": [1.75, 10.67, 7.6], "N10": [3.73, 3.99, 5.15], "N11": [10.57, 3.55, 3.62], "N12": [10.17, 7.51, 6.52], "N13": [0.47, 1.92, 6.33], "N14": [1.13, 6.64, 10.46], "N15": [5.77, 1.3, 9.47], "N16": [9.42, 2.08, 1.14], "N17": [5.32, 9.5, 9.59], "N18": [10.58, 5.58, 1.64], "N19": [3.13, 9.51, 5.32], "N20": [6.38, 7.42, 2.72], "N21": [7.07, 0.59, 7.64], "N22": [2.62, 10.17, 10.61], "N23": [6.09, 7.38, 8.45], "N24": [8.04, 8.15, 4.47], "N25": [5.72, 9.97, 3.44], "N26": [0.22, 8.9, 9.09], "N27": [7.38, 8.5, 0.16], "N28": [8.34, 10.9, 10.56], "N29": [8.08, 9.09, 7.98], "N30": [3.73, 8.57, 7.42], "N31": [8.54, 4.3, 10.58], "N32": [3.04, 10.73, 2.77], "N33": [9.77, 10.49, 6.89], "N34": [2.86, 6.34, 1.61], "N35": [1.71, 4.02, 0.22], "N36": [4.87, 0.29, 1.04], "N37": [4.46, 8.61, 1.33], "N38": [9.27, 6.07, 4.09], "N39": [8.59, 10.11, 2.65], "N40": [3.58, 7.42, 9.87], "N41": [3.68, 2.65, 10.72], "N42": [8.71, 1.93, 9.42], "N43": [9.44, 1.37, 3.97], "N44": [8.12, 6.32, 1.61], "O45": [0.46, 10.69, 2.09], "O46": [4.87, 2.58, 7.28], "O47": [5.35, 7.4, 5.78], "O48": [2.03, 2.79, 8.4], "O49": [5.41, 4.29, 3.02], "O50": [7.57, 10.56, 5.29], "O51": [3.0, 5.02, 9.05], "O52": [4.33, 0.14, 7.2], "O53": [5.16, 5.25, 7.16], "O54": [7.67, 3.92, 7.96], "O55": [6.46, 3.69, 5.6], "O56": [5.51, 6.3, 0.45], "O57": [1.63, 7.01, 8.02], "O58": [2.65, 6.65, 5.86], "O59": [9.03, 3.58, 5.77], "O60": [1.61, 8.43, 3.27], "O61": [1.81, 1.58, 1.53], "O62": [2.93, 3.52, 2.62], "O63": [3.9, 7.56, 3.81], "O64": [10.26, 3.92, 8.35], "O65": [10.0, 8.79, 0.72], "O66": [9.3, 6.73, 10.06], "Si67": [0.99, 6.46, 6.71], "Si68": [0.83, 3.27, 7.41], "Si69": [1.46, 5.56, 0.87], "Si70": [4.6, 0.22, 2.77], "Si71": [0.49, 0.11, 6.39], "Si72": [4.19, 3.35, 3.59], "Si73": [10.58, 5.25, 3.33], "Si74": [7.97, 6.9, 3.22], "Si75": [5.02, 3.87, 6.34], "Si76": [5.09, 8.48, 2.91], "Si77": [1.33, 10.3, 9.33], "Si78": [4.08, 7.1, 0.64], "Si79": [2.56, 2.9, 1.18], "Si80": [10.09, 2.6, 5.0], "Si81": [8.82, 3.58, 9.04], "Si82": [7.42, 0.81, 9.34], "Si83": [8.55, 9.61, 0.88], "Si84": [2.66, 3.58, 9.68], "Si85": [7.76, 4.31, 6.38], "Si86": [2.15, 9.88, 3.95], "Si87": [10.47, 7.86, 10.28], "Si88": [4.6, 8.18, 8.77], "Si89": [8.03, 3.11, 0.84], "Si90": [3.24, 10.12, 6.94], "Si91": [9.8, 8.94, 7.67], "Si92": [4.38, 9.95, 0.17], "Si93": [2.38, 5.04, 5.22], "Si94": [8.05, 10.49, 6.83], "Si95": [1.72, 11.09, 1.07], "Si96": [9.41, 2.57, 2.75], "Si97": [3.81, 7.97, 5.78], "Si98": [6.9, 8.67, 9.28], "Si99": [6.31, 2.99, 2.57], "Si100": [2.34, 6.48, 9.31], "Si101": [8.84, 7.02, 5.48], "Si102": [10.1, 10.91, 3.35], "Si103": [6.14, 6.57, 6.96], "Si104": [2.43, 7.05, 3.11], "Si105": [5.16, 1.74, 0.12], "Si106": [7.42, 9.69, 3.92], "Si107": [9.22, 5.72, 0.52], "Si108": [6.75, 7.16, 1.07], "Si109": [9.57, 1.02, 10.62], "Ni110": [5.43, 1.14, 7.81]}}, "gap_in_hse06_ev": 4.62, "gap_in_r2scan_ev": 3.67, "levels": [{"charges": "+1/0", "above_valence_edge_in_hse06_ev": 0.54, "below_conduction_edge_in_hse06_ev": 4.08, "above_valence_edge_in_r2scan_ev": 0.32, "notes_on_hse06": ["Here a carrier lies mainly on the film's atoms beyond the defect's first neighbours at charge +1 and 0, in a trap that the film has anyway or that the defect made."]}, {"charges": "0/−1", "above_valence_edge_in_hse06_ev": 1.33, "below_conduction_edge_in_hse06_ev": 3.29, "above_valence_edge_in_r2scan_ev": 0.61, "notes_on_hse06": ["Here a carrier lies mainly on the film's atoms beyond the defect's first neighbours at charge 0, in a trap that the film has anyway or that the defect made."]}, {"charges": "−1/−2", "above_valence_edge_in_hse06_ev": 2.15, "below_conduction_edge_in_hse06_ev": 2.47, "above_valence_edge_in_r2scan_ev": 1.93}], "vertical_levels": [{"from_charge": "−1", "to_charge": "0", "above_valence_edge_in_hse06_ev": 0.17, "below_conduction_edge_in_hse06_ev": 4.45}, {"from_charge": "−1", "to_charge": "−2", "above_valence_edge_in_hse06_ev": 3.48, "below_conduction_edge_in_hse06_ev": 1.14}, {"from_charge": "−2", "to_charge": "−1", "above_valence_edge_in_hse06_ev": 1.17, "below_conduction_edge_in_hse06_ev": 3.45}], "states_in_hse06": [{"charge": "+1", "unpaired_electrons": 5, "carriers": "some trapped elsewhere in the film", "lowest_of_the_charges_tried_at_fermi_levels": "below 0.54 eV", "formation_energy_in_r2scan_ev": 6.36, "correction_included_in_hse06_ev": 0.28, "bonds_of_the_added_Ni": "O at 1.76, O at 1.81, N at 1.88, N at 1.93 Å", "atoms_with_most_spin": [{"atom": "Ni110", "spin": 2.07}, {"atom": "N15", "spin": 0.8, "from_the_added_atom_angstrom": 1.9, "bonds": "Si at 1.70, Si at 1.73, Ni at 1.93 Å"}, {"atom": "N32", "spin": 0.79, "from_the_added_atom_angstrom": 5.0, "bonds": "Si at 1.71, Si at 1.72 Å"}, {"atom": "N21", "spin": 0.36, "from_the_added_atom_angstrom": 1.9, "bonds": "Si at 1.66, Si at 1.70, Ni at 1.88 Å"}], "other_minima": [{"uncorrected_energy_over_this_in_hse06_ev": 0.24, "unpaired_electrons": 1}, {"uncorrected_energy_over_this_in_hse06_ev": 0.24, "unpaired_electrons": 3}], "unpaired_electrons_tried_in_either_method": [1, 3, 5], "starts": {"HSE06": 11, "r²SCAN": 22}, "largest_force_ev_per_angstrom": 0.032, "relaxed_positions_of_atoms_that_moved_over_0.15_angstrom": {"N8": [0.42, 0.41, 10.23], "N15": [5.72, 1.1, 9.54], "N19": [2.99, 9.36, 5.33], "N32": [3.27, 10.85, 3.31], "N42": [8.54, 2.01, 9.52], "O46": [4.65, 2.87, 7.55], "O52": [4.25, 0.16, 6.8], "O53": [5.08, 5.41, 7.12], "O61": [2.01, 1.4, 1.53], "Si70": [4.77, 0.27, 2.9], "Si75": [4.93, 3.96, 6.44], "Si95": [1.5, 11.17, 0.78], "Ni110": [5.38, 1.21, 7.64]}}, {"charge": "0", "unpaired_electrons": 4, "carriers": "some trapped elsewhere in the film", "lowest_of_the_charges_tried_at_fermi_levels": "above 0.54 eV and below 1.33 eV", "formation_energy_in_r2scan_ev": 6.67, "bonds_of_the_added_Ni": "O at 1.78, O at 1.83, N at 1.86, N at 1.93 Å", "atoms_with_most_spin": [{"atom": "Ni110", "spin": 2.09}, {"atom": "N32", "spin": 0.79, "from_the_added_atom_angstrom": 5.1, "bonds": "Si at 1.71, Si at 1.72 Å"}, {"atom": "N15", "spin": 0.26, "from_the_added_atom_angstrom": 1.9, "bonds": "Si at 1.64, Si at 1.67, Ni at 1.86 Å"}, {"atom": "O52", "spin": 0.18, "from_the_added_atom_angstrom": 1.8, "bonds": "Si at 1.58, Ni at 1.78 Å"}], "other_minima": [{"uncorrected_energy_over_this_in_hse06_ev": 0.0, "unpaired_electrons": 2}, {"uncorrected_energy_over_this_in_hse06_ev": 0.07, "unpaired_electrons": 2}, {"uncorrected_energy_over_this_in_hse06_ev": 0.54, "unpaired_electrons": 4, "carriers": "on or beside the defect"}, {"uncorrected_energy_over_this_in_hse06_ev": 0.64, "unpaired_electrons": 2, "carriers": "on or beside the defect"}, {"uncorrected_energy_over_this_in_hse06_ev": 1.27, "unpaired_electrons": 0, "carriers": "on or beside the defect"}], "unpaired_electrons_tried_in_either_method": [0, 2, 4], "starts": {"HSE06": 6, "r²SCAN": 19}, "largest_force_ev_per_angstrom": 0.02, "relaxed_positions_of_atoms_that_moved_over_0.15_angstrom": {"N7": [5.24, 1.91, 3.36], "N8": [0.42, 0.41, 10.22], "N19": [3.0, 9.35, 5.33], "N32": [3.28, 10.85, 3.31], "N42": [8.54, 2.04, 9.57], "O46": [4.56, 2.85, 7.52], "O52": [4.28, 0.15, 6.77], "O53": [5.08, 5.39, 7.12], "O55": [6.35, 3.66, 5.72], "O61": [2.02, 1.41, 1.52], "Si70": [4.79, 0.28, 2.88], "Si75": [4.91, 3.94, 6.44], "Si95": [1.51, 11.18, 0.77]}}, {"charge": "−1", "unpaired_electrons": 1, "carriers": "on or beside the defect", "lowest_of_the_charges_tried_at_fermi_levels": "above 1.33 eV and below 2.15 eV", "formation_energy_in_r2scan_ev": 7.28, "correction_included_in_hse06_ev": 0.23, "bonds_of_the_added_Ni": "N at 1.80, O at 1.81, N at 1.85, O at 1.89 Å", "atoms_with_most_spin": [{"atom": "Ni110", "spin": 0.87}], "other_minima": [{"uncorrected_energy_over_this_in_hse06_ev": 0.07, "unpaired_electrons": 3}, {"uncorrected_energy_over_this_in_hse06_ev": 0.38, "unpaired_electrons": 1, "carriers": "some trapped elsewhere in the film"}, {"uncorrected_energy_over_this_in_hse06_ev": 0.38, "unpaired_electrons": 3, "carriers": "some trapped elsewhere in the film"}], "unpaired_electrons_tried_in_either_method": [1, 3], "starts": {"HSE06": 4, "r²SCAN": 15}, "largest_force_ev_per_angstrom": 0.011, "relaxed_positions_of_atoms_that_moved_over_0.15_angstrom": {"N15": [5.96, 1.51, 9.5], "N21": [7.06, 0.38, 7.79], "O46": [4.38, 2.84, 7.67], "O48": [1.86, 2.77, 8.48], "O52": [4.3, 0.28, 6.8], "O53": [5.04, 5.36, 7.15], "O55": [6.27, 3.54, 5.87], "O59": [8.86, 3.51, 5.75], "Si75": [4.81, 3.87, 6.55], "Si85": [7.62, 4.24, 6.45]}}, {"charge": "−2", "unpaired_electrons": 2, "carriers": "on or beside the defect", "lowest_of_the_charges_tried_at_fermi_levels": "above 2.15 eV", "formation_energy_in_r2scan_ev": 9.22, "correction_included_in_hse06_ev": 0.91, "bonds_of_the_added_Ni": "O at 1.84, N at 1.89, N at 1.97, O at 2.25 Å", "atoms_with_most_spin": [{"atom": "Ni110", "spin": 1.69}], "other_minima": [{"uncorrected_energy_over_this_in_hse06_ev": 0.64, "unpaired_electrons": 0}], "unpaired_electrons_tried_in_either_method": [0, 2], "starts": {"HSE06": 2, "r²SCAN": 15}, "largest_force_ev_per_angstrom": 0.011, "relaxed_positions_of_atoms_that_moved_over_0.15_angstrom": {"N6": [7.54, 5.96, 6.29], "N13": [0.31, 1.92, 6.38], "N15": [5.95, 1.31, 9.55], "N21": [7.29, 0.61, 7.64], "N35": [1.9, 4.06, 0.09], "N41": [3.81, 2.62, 10.62], "O46": [4.21, 3.13, 7.95], "O48": [1.83, 2.73, 8.45], "O49": [5.49, 4.25, 3.26], "O51": [2.95, 5.05, 8.87], "O52": [4.14, 0.37, 6.76], "O53": [4.97, 5.47, 7.1], "O54": [7.6, 3.99, 8.11], "O55": [6.14, 3.48, 6.07], "O59": [8.75, 3.48, 5.75], "O61": [1.94, 1.63, 1.46], "O62": [3.09, 3.52, 2.54], "O64": [10.16, 4.03, 8.29], "Si75": [4.69, 3.95, 6.66], "Si79": [2.7, 2.95, 1.04], "Si80": [9.94, 2.59, 5.06], "Si84": [3.01, 3.48, 9.33], "Si85": [7.55, 4.22, 6.51]}}]}